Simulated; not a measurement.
{"formula": "Ba2ScGaS5", "space_group": "Cmc2_1", "property": "refractive index and optical absorption", "method": {"name": "r²SCAN+rVV10 by independent particles, moved to HSE06's gap, without excitons, local fields, phonons or spin–orbit coupling", "program": "dft", "known_error": "In our tests on 54 crystals with direct gaps over 1.2 eV, it missed the refractive index measured below the gap by 3% on average, while Abbe numbers were about a quarter too high, and absorption near the edge was often only half the measured."}, "notes": ["The onsets share the error of HSE06's gap. In our tests on 150 semiconductors to which it gave 1 to 4 eV, HSE06 missed the measured gap by 0.3 eV on average, and was up to about 1 eV too narrow in ionic ones.", "The remaining notes are on the crystal's structure and ground state.", "The gap in r²SCAN+rVV10 is typically 20 to 30% too narrow, by our tests."], "structure": {"cell": {"a": 3.939, "b": 17.882, "c": 12.702}, "sites": [["Ba", "4a", 0, 0.1199, 0], ["Ba", "4a", 0, 0.1321, 0.3676], ["Sc", "4a", 0, 0.2083, 0.662], ["Ga", "4a", 0, 0.4392, 0.2514], ["S", "4a", 0, 0.0513, 0.6503], ["S", "4a", 0, 0.2945, 0.0319], ["S", "4a", 0, 0.3141, 0.304], ["S", "4a", 0, 0.3449, 0.6809], ["S", "4a", 0, 0.5002, 0.4036]], "relaxed_in": "r²SCAN+rVV10", "starting_structure": "a calculated one from the Alexandria database"}, "values": {"refractive_index_at_long_wavelengths": 2.32, "electronic_permittivity": 5.39, "refractive_index_at_589_nm": 2.44, "refractive_index_at_589_nm_by_polarisation": {"along a": 2.49, "along b": 2.42, "along c": 2.42}, "birefringence_at_long_wavelengths": 0.057, "birefringence_at_589_nm": 0.072, "abbe_number": 14, "onset_of_direct_absorption_at_1_per_μm_eV": 2.99, "onset_above_band_gap_eV": 0.15, "onset_of_direct_absorption_at_10_per_μm_eV": 3.83, "direct_absorption_at_589_nm_per_μm": 0, "efficiency_of_an_ideal_solar_cell_0.5_μm_thick_by_direct_absorption_percent": 4.6}, "ground_state": {"method": "r²SCAN+rVV10", "program": "dft", "energy_above_hull_meV_per_atom": 17, "magnetic_order": "none"}, "notes_on_the_results": {"notes": ["Every transition is moved up by 0.64 eV, which makes the least direct gap 2.88 eV, as in HSE06. The band gap in HSE06 is 2.83 eV, and without phonons nothing is absorbed between the two.", "The transition across r²SCAN+rVV10's least direct gap, at Γ, is weak: its Kane energy 2|p|²/m is 0.98 eV, as a mean over polarisations (0.98 along a, 2.0 along b and 0.00 along c). That is summed over the 2 transitions within about 0.03 eV of the lowest. The first transition at that point whose mean Kane energy is 1 eV or more lies 0.52 eV higher.", "The polarisations' onsets lie close together: their spread, from where one reaches 1 per μm to where all do, is 0.07 eV.", "Up to 10 eV, the mean ε₂, smoothed, has peaks of 5.3 at 4.5 eV and 8.4 at 7.5 eV.", "Sunlight (AM1.5G) offers 2.9 mA/cm² above the band gap of 2.83 eV, of which a film 500 nm thick on a mirror, with no reflection at its front, absorbs 2.0. With only the radiative loss of a perfect absorber with that gap, a film's efficiency would be 4.6%."]}, "run_times": {"this_property": ["HSE06 single point with band energies (18 atoms, 24 k-points, bands at 2 k-points): 30 s on 16 vCPUs (AMD EPYC).", "r²SCAN+rVV10 single point with independent-particle optics, 2 runs (18 atoms, 81 k-points): 29 s (1 k-point for the optics, 62 empty bands) and 4.1 min (112 empty bands) on 16 vCPUs (AMD EPYC).", "Together these used 82 vCPU-minutes."]}}